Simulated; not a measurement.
{"material": "ScNiGa₂ on AlGaN₂(000-1)", "family": "contacts to nitride semiconductors", "design": {"semiconductor": "AlGaN2", "face": "(000-1)", "contact": "ScNiGa2"}, "name": "ScNiGa₂ on AlGaN₂(000-1)", "semiconductor": "AlGaN2", "semiconductor_face": "(000-1)", "contact": "ScNiGa2", "contact_structure": "relaxed from COD 1522446", "contact_space_group": "Cmcm", "spin": "none, so any magnetic order is left out", "terminating_element": null, "segregated_element": null, "method": "Periodic cells of alternating semiconductor and contact, each with two interfaces and its own orientation of the contact, which takes the strain. The learned potential PET-MAD chose each cell's endings and arrangement. Our DFT code then relaxed all but the semiconductor's middle in r²SCAN (PAW, 480 eV). A barrier joins r²SCAN's Fermi level to the bulk's HSE06 band edges through the electrostatic potential in that middle, with spin–orbit coupling in the valence edge. It is the named face's, and the interface energy is the mean of that face's and the opposite one's. The interface energy is against the bulk semiconductor and the strained contact, whose strain energy is the learned potential's, at the chemical potentials given, which are in the middle of any range that is left free, and against the pure element for any added atoms. That with no reservoir has each cell at the potentials that favour it least, of those that the two crystals allow with the difference between the two mixed elements held as given. A relaxation has settled once its forces are under 0.12 eV/Å and the next step promises under 0.03 eV, or once they are under 0.35 eV/Å and two steps have gained under 0.03 eV.", "check_against_measurements": {"summary": "This method failed its comparison with measurements on such contacts. Against published electron barriers of 13 contacts on GaN and AlN, it was 1.16 eV off (root mean square), though studies of n-type and p-type layers differ by more than that among themselves. Within one study, the difference between two contacts was 1.00 eV off, which is worse than the 0.42 eV of predicting none. AlGaN₂, BN, most compounds and interface energies are unchecked. That comparison came before the search was made to favour stoichiometric faces, and a rerun of most of its cases was still worse than predicting none. The calculated gaps of GaN and AlN are 3.15 and 5.61 eV, against a measured 3.43 (Liu et al., MRS Proceedings) and 6.02 (Physical Review B 82, 075208, 2010). So these values are this method's, and aren't known to be a real contact's.", "properties": {}}, "notes": ["with one cell, the barrier is that of the arrangement found, and another search could give a different one", "across this face the ordered alloy is a stack of pure planes, and each face is tried with only three of its four endings, so which parent compound's layer the contact meets, and a surplus of up to a plane, needn't be a preference", "on this polar face the barrier is rough, as the potential's slope in the semiconductor's middle is followed in a straight line to the face", "every interface is clean and at 0 K; the search lets the outer 3 to 4 Å of each crystal mix, which for a reactive metal can take up most or all of the contact, as that may be only 11 Å thick", "the search is short and can miss the lowest arrangement, and the barriers have no image lowering or band bending", "the k-mesh is shifted to leave out the zone's centre, so states at a band's very edge aren't sampled; a negative barrier means that the Fermi level lies in the band, and its size is rough", "VASP supplied the band edges' small steps from the k-mesh to the true extrema, and the spin–orbit shift", "the two mixed elements' chemical potentials differ as the energies of formation of AlN and GaN do, or as nearly as the contact allows", "in choosing the cells, any more or less N than a stoichiometric face has was priced at whichever end of the semiconductor's range of chemical potentials favours it least", "AlGaN₂ is an ordered crystal, which stands for the alloy with equal parts", "the search could add or remove outer atoms, so the element that meets the contact needn't be the one that usually ends this face"], "electron_barrier_eV": 2.07, "hole_barrier_eV": 2.11, "hse06_band_gap_eV": 4.18, "interface_energy_J_per_m2": 0.33, "interface_energy_with_no_reservoir_J_per_m2": 2.87, "values_are": "means over the cells", "cells_without_a_result": 0, "barrier_standard_error_eV": 0.27, "barrier_standard_error_is": "from the 0.27 eV by which such a contact's cells usually scatter", "chemical_potentials_against_the_elements_eV": {"Al": -2.6, "Ga": -0.65, "N": -0.65, "Sc": -0.75, "Ni": -0.75}, "cells": [{"contact_face": "(110)", "contact_strains_percent": [5.6, -1.9], "area_angstrom2": 34.3, "formula": "Al19Ga28N38Ni5Sc10", "electron_barrier_eV": 2.07, "hole_barrier_eV": 2.11, "interface_energy_J_per_m2": 0.33, "rough_electron_barrier_at_the_opposite_face_eV": 0.53, "k_mesh": [6, 4, 1], "largest_force_eV_per_angstrom": 0.106, "relaxation_settled": true, "thickest_mixed_layer_angstrom": 0.4, "contact_atoms": 27, "contact_atoms_over_3.6_angstrom_from_the_semiconductors": 16, "structure_from_the_learned_potential": {"lattice_angstrom": [[4.718, 2.724, 0.0], [-3.145, 5.448, 0.0], [-0.01, 3.627, 36.778]], "species": ["Ga", "Ga", "Ga", "Ga", "Sc", "Sc", "N", "N", "Sc", "Al", "Al", "N", "N", "N", "Al", "N", "Al", "Ga", "Ga", "N", "N", "N", "N", "Ga", "Ga", "Al", "Al", "Al", "Al", "N", "N", "N", "N", "Ga", "Ga", "Ga", "Ga", "N", "N", "N", "N", "Al", "Al", "Al", "Al", "N", "N", "N", "N", "Ga", "Ga", "Ga", "Ga", "N", "N", "N", "N", "Al", "Al", "Al", "Al", "N", "N", "N", "N", "Ga", "Ga", "Ga", "Ga", "N", "N", "N", "N", "Al", "Al", "Al", "Sc", "N", "N", "N", "N", "Sc", "Sc", "Ni", "Ga", "Ga", "Ga", "Ga", "Ni", "Sc", "Sc", "Ni", "Ga", "Ga", "Ga", "Ga", "Ni", "Sc", "Sc", "Ni"], "cartesian_positions_angstrom": [[0.949, 2.013, -16.032], [-0.93, 5.257, -16.035], [3.382, 4.027, -15.056], [2.043, 6.35, -15.057], [-0.298, 3.452, -13.437], [2.565, 1.476, -13.598], [0.011, 5.349, -12.435], [1.496, 2.775, -12.435], [1.958, 4.76, -12.793], [-0.032, 5.426, -10.57], [1.54, 2.702, -10.571], [1.559, 6.329, -9.919], [3.118, 3.628, -9.92], [-1.564, 6.358, -9.922], [4.712, 2.717, -10.016], [0.029, 3.646, -9.874], [3.211, 5.483, -10.457], [1.623, 0.934, -7.909], [0.004, 3.632, -7.926], [1.577, 8.172, -7.373], [3.154, 5.45, -7.27], [1.566, 2.726, -7.262], [0.001, 5.438, -7.262], [3.102, 3.652, -7.898], [1.57, 6.305, -7.897], [-1.567, 2.726, -5.36], [0.0, 5.445, -5.356], [0.002, -0.0, -5.398], [1.572, 2.724, -5.356], [1.574, 6.361, -4.834], [-1.579, 6.351, -4.832], [3.152, 3.628, -4.833], [0.002, 3.631, -4.815], [1.573, 6.356, -2.846], [-1.573, 6.356, -2.846], [3.145, 3.632, -2.846], [0.0, 3.632, -2.846], [-1.573, 2.724, -2.178], [0.0, 5.448, -2.178], [0.0, 0.0, -2.178], [1.573, 2.724, -2.178], [-1.573, 2.724, -0.286], [0.0, 5.448, -0.286], [0.0, 0.0, -0.286], [1.573, 2.724, -0.286], [1.573, 6.356, 0.286], [-1.573, 6.356, 0.286], [3.145, 3.632, 0.286], [0.0, 3.632, 0.286], [1.573, 6.356, 2.252], [-1.573, 6.356, 2.252], [3.145, 3.632, 2.252], [0.0, 3.632, 2.252], [-1.573, 2.724, 2.919], [0.0, 5.448, 2.919], [0.0, 0.0, 2.919], [1.573, 2.724, 2.919], [-1.571, 2.725, 4.811], [0.004, 5.447, 4.806], [-0.003, -0.002, 4.804], [1.574, 2.728, 4.806], [1.572, 6.358, 5.396], [-1.575, 6.354, 5.378], [3.147, 3.63, 5.396], [0.002, 3.633, 5.395], [-1.572, 6.357, 7.315], [1.581, 6.351, 7.351], [3.145, 3.643, 7.351], [-0.007, 3.629, 7.353], [-0.01, 5.458, 8.01], [1.575, 2.712, 8.01], [0.008, 0.006, 8.03], [3.145, 5.449, 8.032], [0.049, 0.028, 9.897], [1.585, 2.668, 9.88], [-0.042, 5.488, 9.881], [3.17, 5.462, 10.162], [0.204, 3.75, 10.546], [1.566, 0.904, 10.6], [3.12, 3.443, 10.635], [1.398, 6.43, 10.634], [3.523, 2.033, 12.125], [1.014, 4.212, 12.364], [1.367, 0.793, 12.815], [-1.947, 3.938, 13.494], [-0.71, 1.789, 13.5], [0.08, 5.838, 14.506], [1.951, 2.594, 14.509], [-0.179, 3.527, 15.106], [-2.807, 5.64, 15.55], [2.301, 4.956, 16.078], [2.881, 1.66, 16.596], [0.664, 2.534, 17.139], [-0.618, 4.75, 17.139], [1.608, 6.738, 18.193], [3.494, 3.464, 18.194], [1.295, 4.377, 18.635], [-1.293, 6.51, 19.196], [-0.933, 3.086, 19.696], [4.423, 2.553, 20.341]]}, "structure_relaxed_in_r2scan": {"lattice_angstrom": [[4.718, 2.724, 0.0], [-3.145, 5.448, 0.0], [-0.096, 3.574, 36.828]], "species": ["Ga", "Ga", "Ga", "Ga", "Sc", "Sc", "N", "N", "Sc", "Al", "Al", "N", "N", "N", "Al", "N", "Al", "Ga", "Ga", "N", "N", "N", "N", "Ga", "Ga", "Al", "Al", "Al", "Al", "N", "N", "N", "N", "Ga", "Ga", "Ga", "Ga", "N", "N", "N", "N", "Al", "Al", "Al", "Al", "N", "N", "N", "N", "Ga", "Ga", "Ga", "Ga", "N", "N", "N", "N", "Al", "Al", "Al", "Al", "N", "N", "N", "N", "Ga", "Ga", "Ga", "Ga", "N", "N", "N", "N", "Al", "Al", "Al", "Sc", "N", "N", "N", "N", "Sc", "Sc", "Ni", "Ga", "Ga", "Ga", "Ga", "Ni", "Sc", "Sc", "Ni", "Ga", "Ga", "Ga", "Ga", "Ni", "Sc", "Sc", "Ni"], "cartesian_positions_angstrom": [[1.01, 2.049, -16.054], [-0.868, 5.3, -16.055], [3.471, 4.007, -15.057], [2.062, 6.45, -15.057], [-0.342, 3.433, -13.358], [2.607, 1.505, -13.617], [0.002, 5.35, -12.44], [1.489, 2.774, -12.44], [1.937, 4.75, -12.922], [-0.022, 5.427, -10.586], [1.544, 2.716, -10.586], [1.561, 6.342, -9.912], [3.127, 3.629, -9.912], [-1.567, 6.359, -9.926], [4.714, 2.722, -10.158], [0.024, 3.646, -9.872], [3.208, 5.484, -10.536], [1.602, 0.925, -7.931], [0.004, 3.634, -7.944], [1.578, 8.175, -7.312], [3.148, 5.45, -7.275], [1.57, 2.725, -7.267], [-0.0, 5.446, -7.268], [3.12, 3.643, -7.925], [1.57, 6.329, -7.925], [-1.571, 2.725, -5.376], [0.0, 5.447, -5.373], [0.002, 0.001, -5.392], [1.572, 2.724, -5.373], [1.573, 6.359, -4.816], [-1.574, 6.354, -4.814], [3.148, 3.63, -4.816], [-0.0, 3.632, -4.807], [1.573, 6.356, -2.846], [-1.573, 6.356, -2.846], [3.145, 3.632, -2.846], [0.0, 3.632, -2.846], [-1.573, 2.724, -2.178], [0.0, 5.448, -2.178], [0.0, 0.0, -2.178], [1.573, 2.724, -2.178], [-1.573, 2.724, -0.286], [0.0, 5.448, -0.286], [0.0, 0.0, -0.286], [1.573, 2.724, -0.286], [1.573, 6.356, 0.286], [-1.573, 6.356, 0.286], [3.145, 3.632, 0.286], [0.0, 3.632, 0.286], [1.573, 6.356, 2.252], [-1.573, 6.356, 2.252], [3.145, 3.632, 2.252], [0.0, 3.632, 2.252], [-1.573, 2.724, 2.919], [0.0, 5.448, 2.919], [0.0, 0.0, 2.919], [1.573, 2.724, 2.919], [-1.572, 2.725, 4.822], [0.003, 5.444, 4.819], [-0.003, -0.002, 4.817], [1.573, 2.729, 4.818], [1.572, 6.356, 5.386], [-1.574, 6.356, 5.367], [3.147, 3.632, 5.386], [-0.0, 3.631, 5.386], [-1.571, 6.357, 7.32], [1.587, 6.345, 7.361], [3.143, 3.65, 7.361], [-0.01, 3.626, 7.365], [-0.008, 5.456, 7.989], [1.576, 2.713, 7.989], [0.005, 0.003, 7.996], [3.148, 5.45, 8.039], [0.041, 0.024, 9.872], [1.588, 2.665, 9.876], [-0.043, 5.49, 9.876], [3.176, 5.465, 10.229], [0.219, 3.758, 10.53], [1.552, 0.896, 10.534], [3.126, 3.438, 10.602], [1.395, 6.437, 10.601], [3.564, 2.056, 12.135], [1.018, 4.216, 12.371], [1.384, 0.798, 12.787], [-1.931, 3.936, 13.511], [-0.702, 1.805, 13.513], [0.086, 5.841, 14.5], [1.957, 2.599, 14.502], [-0.161, 3.538, 15.137], [-2.807, 5.641, 15.551], [2.305, 4.961, 16.084], [2.863, 1.65, 16.604], [0.646, 2.516, 17.166], [-0.643, 4.746, 17.166], [1.577, 6.733, 18.21], [3.474, 3.444, 18.209], [1.281, 4.37, 18.639], [-1.323, 6.497, 19.238], [-0.952, 3.079, 19.68], [4.418, 2.55, 20.409]]}}], "notes_on_the_results": {"notes": ["in cell 1 one or more of the contact's atoms have at least four N neighbours, as in their nitride, which the mixed layer's thickness can miss; the barrier is that of this reacted interface", "the search could add or remove atoms at the chemical potentials given, as if from a reservoir, and the interface energy includes what that gained; had the two crystals been their only source, with pure elements left over or the alloy's proportions shifted, the same cells would give 2.87 J/m², or less if those elements reacted in turn"]}, "run_times": ["structure search with the learned potential PET-MAD, 2 runs (100 to 101 atoms): 396 to 492 s each on 16 vCPUs (AMD EPYC).", "r²SCAN relaxation in our DFT code (100 atoms): 103 s on 16 vCPUs (AMD EPYC).", "r²SCAN single point in our DFT code (100 atoms): 267 s on 16 vCPUs (AMD EPYC)."]}